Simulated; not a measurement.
{"property": "capture of carriers at a defect's level", "host": "bixbyite Y₂O₃", "formula": "Y2O3", "space_group": "Ia-3", "defect": "Si on a site of Y", "symbol": "Si_Y", "level": "(0/-1)", "lies_on": "site 2 of Y's 2 kinds (6 O at a mean 2.28 Å in the crystal)", "method": "Every value is calculated by DFT, and not measured, in our plane-wave PAW DFT code. Each is under its method's name: the screened hybrid HSE06; DD-r²SCAN, which is r²SCAN with a share of 1/ε∞ = 0.267 of unscreened exact exchange; the middle-range hybrid HISS; or plain r²SCAN, whose gap is too narrow. The cell has 160 sites, on r²SCAN's lattice, with one mean-value k-point and smooth cutoffs centred on 510 eV (HSE06 and HISS) and 540 eV (DD-r²SCAN and r²SCAN). Each charge's start came from a search of many sites, shapes and spins in r²SCAN and HSE06, on an earlier build. HSE06 relaxed those starts. To find two states that a downhill path joins, one charge's structure is then given the other charge and relaxed. Each method relaxed both states at those spins, and followed each along the line through the minima, with closed shells kept unpolarised. Lower electronic states were searched for at both minima's structures, and not at the other points. The points take a looser SCF tolerance than the default, which moved a test's energy by under 0.2 meV. Where the carrier leaves its orbital on the defect, the difference of the two curves is extended as a straight line. Levels have Kumagai and Oba's correction (Phys. Rev. B 89, 195205), and count from that method's own band edges. The ions beyond the cell are added, as a second vibration that a point charge displaces, to the relaxation energies, Huang–Rhys factors, light, barriers and cross-sections. Cross-sections follow Alkauskas, Yan and Van de Walle (Phys. Rev. B 90, 075202), on each method's anharmonic curves. All take HSE06's electron–phonon coupling with the bands within 26 meV of the edge, uncorrected for the cell's charge, and a point charge's Sommerfeld factor at HSE06's harmonic mean mass. That analysis is by our own code. There is no spin–orbit coupling, dispersion term, vibrational entropy or narrowing of the gap by vibrations.", "lab_check": {"result": "This kind missed most of the marks that were set before it was compared with measurements. Only its levels passed. The figures are HSE06's, mostly for Si, Ge and GaN, and no gate oxide or silicon nitride was checked.", "levels": "Passed in HSE06 and DD-r²SCAN, and missed in the other two. 55 of 57 were found, and missed by 0.13 eV on average (10% of the gap), and by up to 0.67. DD-r²SCAN's missed by 0.13, HISS's by 0.18 and r²SCAN's by 0.28. Differences within a host missed by 0.14 eV, which is 90% of their mean size, though those over 0.2 eV had the right sign in 93% of pairs. The only three in oxides (Ga₂O₃ and ZnO) were all about 0.4 eV too shallow (34 to 71% of their depth). HSE06's gaps of GaN and AlN are 8% too narrow, and the other hybrids' 5 to 16% too wide. Oxides' gaps may be further off.", "relaxation_energies": "Missed. 20 were too large by 0.17 eV on average (53% of the measured mean), as an offset and not a factor, and the other hybrids' were larger still. In GaN about 0.07 eV of that comes from how the measured ones are defined. Changes within a host were good to 28%, and those over 0.1 eV had the right sign in 96% of pairs. Ten phonon energies were 37% too low, largely as they leave out the ions beyond the cell.", "light": "Missed. All 16 energies were too low, by 0.45 eV on average (17%; DD-r²SCAN's missed by 12% and HISS's by 11%) and by up to 1.3 in ZnO, though changes over 0.2 eV within a host all had the right sign. Ten widths in GaN were within 11% on average, but their order was unreliable.", "cross_sections": "Missed badly. 30 of 44 got a value. The 16 that release under three times their relaxation energy were off by a median factor of 10, and by up to 10⁵. The other 14 were off by a median factor of about 6,000, and by up to 10¹⁰ or more, nearly all too low, as were all 7 at attractive centres.", "barriers": "Missed. The cross-sections' own had a value for only 11, which missed by 0.02 eV on average, or as much as their size. Of the 16 classical barriers on the curves, 8 were under 0.1 eV, and the rest were 0.12 to 2.3 eV. So a high barrier or a small cross-section here doesn't show that the real capture is slow."}, "known_error": "A random sample, of 69 levels of 25 defects, was repeated in HSE06 in a cell about twice as large, at one k-point. In gaps over 2 eV the levels moved by 0.3% of the gap on average, the relaxation energies by 1.5% of their mean and the barriers by 5% of theirs. In narrower gaps those were 1.3%, 7% and 27%, the last mostly in a few cases. Cross-sections typically moved under twofold, but at worst by over 10⁵ (in Ge). By the later, fuller set of those repeats, about one in nine distances between the minima, and one in seven Huang–Rhys factors, moved by 10% or more. Searching 26 crossings in all coordinates changed their barriers by about 20% of their mean, and lowered 5 by over 0.1 eV. In a small cell, VASP's HSE06 repeated 172 sums of the two relaxation energies to 0.3% of their mean in the wider gaps, and to 0.5% in the narrower. In one more it ended in another electronic state, and was 55% higher. A barrier that rests on an extended curve is rough. Searching 61 defects again, with three times the random moves, found a lower state at 7 of their 183 stable charges (4%).", "definitions": "Q is the mass-weighted distance along the straight line from the higher charge's minimum (x = 0) to the lower's (x = 1). A charge's relaxation energy is its energy at the other's structure above its own minimum. Its phonon energy is from the cell's curvature along Q about that minimum, and its Huang–Rhys factor counts the phonons in its relaxation. A barrier on the curves is the least classical energy at which the two states meet, with the carrier at its band's edge. Tunnelling or a crossing off the line can make a real activation energy far lower, and a repulsive centre's field adds to it. Marcus's is (released − λ)²/4λ, for the mean relaxation energy λ, where the two are within twofold. A capture is inverted if it releases more than the final charge's relaxation energy. Light's energies are vertical ones, between the level and that band's edge. They're given where they lie in the gap and both charges keep the carrier on the defect, and don't show that it glows. A width is at half height, for a Gaussian. It takes one vibration along the line for all those in the cell, and so is narrower than they would give wherever soft and stiff ones both take part. A cross-section is for direct capture by many phonons alone, into one final structure, and is the coefficient over √(3kT/m), with the density-of-states mass. It leaves out capture through excited or hydrogen-like states, other vibrations, Auger capture and light, so a real one can be far larger. The carrier is taken to be in its band, though many oxides trap holes by themselves. A host's atom between the sites, with an empty site beside it, has sometimes just swung aside by about 1 Å, with its bonds whole. A small v is a vacancy.", "notes_with_values_in_HSE06_unless_they_name_another_method": ["In this host HSE06 traps a hole with no defect, about 0.13 eV from its band's edge. So a defect binds one only by as much as its level is deeper than that.", "Some of these results are doubtful; see the notes after them."], "band_gap_eV": {"HSE06": 5.66, "DD-r²SCAN": 6.82, "HISS": 6.42, "r²SCAN": 4.67}, "level_above_valence_band_eV": {"HSE06": 5.58, "DD-r²SCAN": 6.43, "HISS": 6.33, "r²SCAN": 4.84}, "distance_between_the_minima_u½Å": {"HSE06": 2.49, "DD-r²SCAN": 2.51, "HISS": 2.48, "r²SCAN": 2.28}, "longest_move_of_an_atom_Å": {"HSE06": 0.15, "DD-r²SCAN": 0.15, "HISS": 0.15, "r²SCAN": 0.13}, "part_of_each_relaxation_energy_from_ions_beyond_the_cell_eV": 0.29, "states": [{"charge": 0, "net_spin_μB": 1, "structure_in_HSE06": "One Si lies 0.38 Å from a 6-fold site of Y, with 4 O at 1.65 to 1.69 Å.", "relaxation_energy_eV": {"HSE06": 0.92, "DD-r²SCAN": 0.97, "HISS": 0.98, "r²SCAN": 0.8}, "phonon_energy_meV": {"HSE06": 29, "DD-r²SCAN": 30, "HISS": 30, "r²SCAN": 28}, "Huang_Rhys_factor": {"HSE06": 26.0, "DD-r²SCAN": 27.0, "HISS": 27.0, "r²SCAN": 22.0}}, {"charge": -1, "net_spin_μB": 0, "structure_in_HSE06": "One Si lies 0.39 Å from a 6-fold site of Y, with 4 O at 1.65 to 1.69 Å.", "relaxation_energy_eV": {"HSE06": 0.71, "DD-r²SCAN": 0.8, "HISS": 0.77, "r²SCAN": 0.54}, "phonon_energy_meV": {"HSE06": 27, "DD-r²SCAN": 29, "HISS": 29, "r²SCAN": 25}, "Huang_Rhys_factor": {"HSE06": 19.0, "DD-r²SCAN": 21.0, "HISS": 20.0, "r²SCAN": 14.0}}], "electron_capture": {"reaction": "Si_Y(0) + e⁻ → Si_Y(-1)", "centre": "neutral", "energy_released_eV": {"HSE06": 0.08, "DD-r²SCAN": 0.38, "HISS": 0.09, "r²SCAN": -0.17}, "barrier_on_the_curves_eV": {"DD-r²SCAN": 0.07}, "Marcus's_barrier_eV": {"HSE06": 0.17, "DD-r²SCAN": 0.07, "HISS": 0.18, "r²SCAN": 0.26}, "absorbed_light_that_frees_the_carrier_eV": {"HSE06": 1.0, "DD-r²SCAN": 1.35, "HISS": 1.07, "r²SCAN": 0.63}, "direct_multiphonon_cross_section_at_300_K_cm²": {"HSE06": 1.8e-16, "DD-r²SCAN": 1.3e-14, "HISS": 1.1e-16, "r²SCAN": 1.7e-18}, "its_range_among_the_hybrids_in_decades": 2.1, "in_HSE06": {"coupling_eV_per_u½Å": 0.1, "coupling_taken_at": "Si_Y(-1)", "Sommerfeld_factor_at_300_K": 1.0, "coefficient_at_300_K_cm³_per_s": 2.9e-09, "cross_section_cm²": {"150 K": 6.6e-18, "450 K": 7.5e-16}, "its_activation_energy_near_300_K_eV": 0.11}}, "hole_capture": {"reaction": "Si_Y(-1) + h⁺ → Si_Y(0)", "centre": "attractive", "energy_released_eV": {"HSE06": 5.58, "DD-r²SCAN": 6.43, "HISS": 6.33, "r²SCAN": 4.84}, "barrier_on_the_curves_eV": {"HSE06": "over 2.5", "DD-r²SCAN": "over 2.5", "HISS": "over 2.5", "r²SCAN": "over 2.5"}, "Marcus's_barrier_eV": {"HSE06": "over 2.5", "DD-r²SCAN": "over 2.5", "HISS": "over 2.5", "r²SCAN": "over 2.5"}, "emitted_light_eV": {"HSE06": 4.66, "DD-r²SCAN": 5.47, "HISS": 5.35, "r²SCAN": 4.05}, "its_width_at_0_K_eV": {"HSE06": 0.48, "DD-r²SCAN": 0.49, "HISS": 0.5, "r²SCAN": 0.46}, "doubts_on_the_cross_section": "In HSE06 the capture releases over three times its relaxation energy, where one vibration gives far too little, and other routes usually take over. An attractive centre often captures much faster through its hydrogen-like states.", "direct_multiphonon_cross_section_at_300_K_cm²": {"HSE06": "under 1e-24", "DD-r²SCAN": "under 1e-24", "HISS": "under 1e-24", "r²SCAN": "under 1e-24"}, "in_HSE06": {"coupling_eV_per_u½Å": 0.0077, "coupling_taken_at": "Si_Y(-1)", "Sommerfeld_factor_at_300_K": 20.0}}, "agreement_between_methods": {"the_level_lies": {"in the gap's upper half": "HSE06, DD-r²SCAN and HISS", "outside the gap": "r²SCAN"}, "the_lower_barrier_on_the_curves_is": {"the electron's": "HSE06, DD-r²SCAN, HISS and r²SCAN"}, "the_electron's_capture_is": {"not inverted": "HSE06, DD-r²SCAN, HISS and r²SCAN"}, "the_hole's_capture_is": {"inverted": "HSE06, DD-r²SCAN, HISS and r²SCAN"}, "range_of_λ_among_the_hybrids_as_percent_of_its_mean": 8}, "atoms_in_HSE06": {"orbital_that_takes_the_carrier": "By Löwdin's projections at x = 0.5 and one k-point, which can make like atoms differ, it has 23% on Y1 (mostly d), 22% on Y2 (mostly d), 13% on Y4 (mostly d) and 13% on Y3 (mostly d), and 22% on the half of the atoms that is furthest from the defect.", "bonds_and_near_distances_that_change_most_Å_from_0_to_-1": ["Y4–O10 2.345 → 2.524", "Y3–O8 2.324 → 2.497", "O6–Y2 2.343 → 2.464", "Y4–O9 2.380 → 2.452", "O1–Y2 2.751 → 2.801", "O7–Y5 2.253 → 2.206"], "columns": "atom | place at x = 0, in Å from the defect's middle | move to x = 1, in Å | moments at x = 0 and 1, in μB | Bader charges likewise", "nearest_atoms": ["Si1 | 0.00 0.00 0.00 | 0.00 0.01 0.01 | 0.01 0.00 | 3.26 3.26", "O1 | -0.85 -1.01 -1.00 | -0.01 0.01 0.03 | 0.03 0.00 | -1.65 -1.65", "O2 | -0.84 1.00 1.06 | 0.00 0.01 0.02 | 0.00 0.00 | -1.64 -1.64", "O3 | 1.04 0.91 -0.97 | 0.01 0.01 0.02 | 0.00 0.00 | -1.62 -1.63", "O4 | 1.04 -0.92 0.97 | 0.00 0.01 0.01 | 0.00 0.00 | -1.62 -1.62", "Y1 | -2.60 -0.02 -2.72 | 0.03 -0.03 -0.04 | 0.25 0.00 | 1.97 1.99", "Y2 | -0.06 -2.97 -2.76 | -0.05 0.02 -0.07 | 0.24 0.00 | 2.00 1.56", "O5 | 1.20 -1.43 -3.73 | 0.09 -0.03 0.05 | 0.03 0.00 | -1.50 -1.49", "O6 | 1.58 -3.84 -1.33 | 0.03 -0.02 0.02 | 0.01 0.00 | -1.49 -1.49", "Y3 | 0.28 -0.07 -5.32 | -0.06 -0.09 0.09 | 0.10 0.00 | 2.21 2.11", "Y4 | -2.65 -2.65 -5.65 | 0.09 0.08 0.09 | 0.10 0.00 | 2.21 2.11", "O7 | -1.30 -1.06 -6.57 | 0.01 0.05 -0.07 | 0.02 0.00 | -1.50 -1.50", "O8 | 1.13 1.35 -6.95 | 0.01 0.01 -0.03 | 0.00 0.00 | -1.49 -1.49", "O9 | -4.18 -1.41 -6.98 | 0.01 0.01 0.00 | 0.00 0.00 | -1.49 -1.49", "Y5 | -2.69 -0.03 -8.01 | -0.01 0.00 -0.01 | 0.00 0.00 | 2.24 2.24", "O10 | -4.06 -4.30 -6.52 | -0.02 -0.03 -0.01 | 0.00 0.00 | -1.49 -1.49"]}, "curves_in_HSE06": {"columns": "x | Q in u½Å | the cell's energy in eV above its own minimum, of Si_Y(0) | of Si_Y(-1). Brackets mark a point that the curve leaves out, as one charge's electrons are changing their state there or before it, and a dash one that wasn't obtained.", "points": ["-2.39 | -5.95 | 3.352 | –", "-1.54 | -3.82 | 1.291 | (1.653)", "-0.99 | -2.47 | 0.595 | (1.069)", "-0.47 | -1.18 | 0.138 | 0.714", "0.00 | 0.00 | 0.000 | 0.414", "0.25 | 0.62 | 0.038 | 0.259", "0.50 | 1.24 | 0.155 | 0.125", "0.75 | 1.87 | 0.350 | 0.033", "1.00 | 2.49 | 0.627 | 0.000", "1.52 | 3.78 | 1.469 | 0.162", "1.99 | 4.95 | 2.549 | 0.616", "2.47 | 6.14 | 3.971 | 1.412", "2.96 | 7.37 | 5.788 | 2.611"]}, "host_crystal": {"primitive_cell_Å": ["5.3045 5.3045 5.3045", "5.3045 -5.3045 -5.3045", "-5.3045 5.3045 -5.3045"], "supercell_matrix": [[-1, 1, 0], [0, -1, 1], [1, 2, 1]], "nearest_image_Å": 15, "means_over_directions_in_r²SCAN": {"optical_permittivity": 3.75, "static_permittivity": 12.8, "mean_longitudinal_optical_phonon_meV": 74}, "masses_of_one_band_and_valley_in_HSE06": {"electron": {"density_of_states": 0.52, "harmonic_mean": 0.52}, "hole": {"density_of_states": 2.9, "harmonic_mean": 2.5}}}, "notes_on_the_results": {"notes_with_values_in_HSE06_unless_they_name_another_method": ["Si_Y(0) is never the lowest charge (a negative U), by at least 0.29 eV: +1 and -1 are equal at 4.66 eV from the valence band's edge.", "This Si_Y(-1) lies 1.22 eV above the lowest that was found at that charge, and so is metastable. The level between the two charges' lowest states is at 4.36 eV from the valence band's edge.", "At the other charge's structure Si_Y(-1) has a lower electronic state than the one whose values are given: by 0.14 eV in HSE06 (net spin 0 μB), 0.22 eV in DD-r²SCAN (net spin 0 μB), 0.17 eV in HISS (net spin 0 μB) and 0.16 eV in r²SCAN (net spin 0 μB).", "In r²SCAN the level lies outside the gap, so one of the two charges would give up its carrier to a band.", "With no defect, this host traps electrons in HSE06, and this level is little deeper than that, if at all. "]}, "run_times": ["HSE06 relaxation and search for lower electronic states in our DFT code, 4 runs (160 atoms): 28 to 43 s each on one H100.", "HSE06 in our DFT code: both charges' relaxations, the points of both curves, and the searches for lower electronic states (160 atoms): 258 s on one H100.", "HSE06 relaxation of the perfect supercell, and band edges in the primitive cell, in our DFT code (160 atoms): 20 s on one H200.", "HSE06 electron–phonon couplings with the band edges in our DFT code (160 atoms): 128 s on one H100.", "DD-r²SCAN in our DFT code: both charges' relaxations, the points of both curves, and the searches for lower electronic states (160 atoms): 509 s on one H100.", "DD-r²SCAN relaxation of the perfect supercell, and band edges in the primitive cell, in our DFT code (160 atoms): 20 s on one H200.", "HISS in our DFT code: both charges' relaxations, the points of both curves, and the searches for lower electronic states (160 atoms): 406 s on one H100.", "HISS relaxation of the perfect supercell, and band edges in the primitive cell, in our DFT code (160 atoms): 37 s on one H200.", "r²SCAN in our DFT code: both charges' relaxations, the points of both curves, and the searches for lower electronic states (160 atoms): 1,973 s on 32 vCPUs (Intel Xeon 6975P-C).", "r²SCAN relaxation of the perfect supercell, and band edges in the primitive cell, in our DFT code (160 atoms): 18 s on 32 vCPUs (AMD EPYC)."]}